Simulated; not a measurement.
{"formula": "RbPbCl3", "space_group": "R-3", "property": "refractive index and optical absorption", "method": {"name": "r²SCAN with spin–orbit coupling, by independent particles, with the shift that would give HSE06's gap without the coupling, and without excitons, local fields or phonons", "program": "dft", "known_error": "In our tests it missed 15 measured gaps of compounds of Tl, Pb or Bi by 0.4 eV on average, mostly too low, and eight refractive indices were 4% too high."}, "notes": ["Each transition is smeared by 0.1 eV, which limits how well an onset is placed.", "If this is a halide perovskite, its gap with the coupling is far too narrow: in our tests by 0.5 eV with germanium, and in static cubic cells by 1.1 to 2.1 with tin and 1.5 with lead.", "The remaining notes are on the crystal's structure and ground state.", "Without spin–orbit coupling, the gap in r²SCAN+rVV10 of a halide of Tl or Pb is typically about 10% too narrow.", "With spin–orbit coupling a gap in r²SCAN+rVV10 is usually too narrow, so it needn't be nearer the real one than the gap without."], "caution": "The crystal's structure or ground state is in some doubt; see the notes after the results.", "structure": {"cell": {"a": 7.688, "c": 20.711}, "sites": [["Rb", "6c", 0, 0, 0.1361], ["Pb", "6c", 0, 0, 0.3428], ["Cl", "18f", 0.0286, 0.3997, 0.9215]], "relaxed_in": "r²SCAN+rVV10", "starting_structure": "a calculated one from the Alexandria database"}, "values": {"refractive_index_at_long_wavelengths": 1.79, "electronic_permittivity": 3.21, "refractive_index_at_589_nm": 1.85, "refractive_index_at_589_nm_by_polarisation": {"across c": 1.85, "along c": 1.83}, "birefringence_at_long_wavelengths": 0.02, "birefringence_at_589_nm": 0.024, "abbe_number": 20, "onset_of_direct_absorption_at_1_per_μm_eV": 4.35, "onset_above_band_gap_eV": 0.32, "onset_of_direct_absorption_at_10_per_μm_eV": 4.51, "direct_absorption_at_589_nm_per_μm": 0, "efficiency_of_an_ideal_solar_cell_0.5_μm_thick_by_direct_absorption_percent": 0.0}, "ground_state": {"method": "r²SCAN+rVV10", "program": "dft", "energy_above_hull_meV_per_atom": 60, "magnetic_order": "none"}, "notes_on_the_results": {"notes": ["Every transition is moved up by 0.51 eV, which without the coupling would make the least direct gap 4.73 eV, as in HSE06. The coupling narrows r²SCAN's least direct gap by 0.58 eV, to 3.64 eV, which the shift makes 4.15 eV. It narrows r²SCAN's band gap by 0.57 eV, and the same change turns the 4.60 eV in HSE06 into 4.03 eV.", "The polarisations' onsets lie close together: their spread, from where one reaches 1 per μm to where all do, is 0.01 eV.", "Up to 11 eV, the mean ε₂, smoothed by 0.1 eV, has peaks of 3.6 at 4.7 eV, 4.6 at 6.0 eV and 4.2 at 6.9 eV.", "Without the coupling, by the same functional and shift, absorption would reach 1 per μm at 4.98 eV, which is 0.38 eV above its band gap of 4.60 eV; the spread between polarisations would be 0.17 eV; the index at 589 nm would be 1.81; the Abbe number would be 25.1; a film's efficiency would be 0.0%.", "The remaining notes are on the crystal's structure and ground state.", "Another structure of this formula, one built by analogy with a form of RbPbI₃, in space group Pnma, lies 42 meV per atom below the crystal."]}, "run_times": {"this_property": ["r²SCAN single point, 2 runs (10 atoms): 6 s (3×3×3 k-mesh) and 12 s (5×5×5 k-mesh) on 4 vCPUs (Intel Xeon).", "r²SCAN single point with band energies, 2 runs (10 atoms, 3×3×3 k-mesh): 8 s (bands at 6 k-points) and 14 s (bands at 51 k-points) on 4 vCPUs (Intel Xeon).", "HSE06 single point with band energies (10 atoms, 16 k-points, bands at 2 k-points): 16 s on 16 vCPUs (AMD EPYC).", "r²SCAN+SOC single point with band energies (10 atoms, 3×3×3 k-mesh, with a search for the band edges over many further k-points): 12 s on 16 vCPUs (Intel Xeon).", "r²SCAN+SOC single point with independent-particle optics (10 atoms, 4×4×4 k-mesh, 12×12×12 k-mesh for the optics, 210 bands): 12 min on 16 vCPUs (Intel Xeon).", "r²SCAN single point with independent-particle optics (10 atoms, 4×4×4 k-mesh, 12×12×12 k-mesh for the optics, 105 bands): 58 s on 16 vCPUs (Intel Xeon).", "r²SCAN single point with independent-particle optics (10 atoms, 4×4×4 k-mesh, 105 bands, k·p interpolation between the k-points): 86 s on 4 vCPUs (Intel Xeon).", "Together these used 3.6 vCPU-hours."]}}